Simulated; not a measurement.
{"material": "amorphous SiO₂/largely crystalline HfO₂ with an oxide layer of 75% Ca and 25% Sr", "family": "dipole layers between amorphous silica and largely crystalline hafnia", "design": {"dopant": "Sr", "codopant": "Ca", "share": 75}, "added_cations_1e14_per_cm2": {"Ca": 5.44, "Sr": 1.81}, "method": "Learned potentials made this structure. NEP89 quenched the two films, and PET-MAD relaxed them, and then, with every mass set to 25 u, melted the middle of the stack at 5000 K, held it at 3200 K for 4.5 ps, cooled it to 1400 K in 9 ps and then to 100 K, and relaxed it. r²SCAN at 500 eV (PAW, Γ point, dipole correction) then relaxed it for up to 12 steps, towards 0.12 eV/Å. Atoms tagged 0 stayed where the potentials put them, and those tagged 2 moved as one body. The undoped stacks' and crystalline oxides' values were calculated beforehand in the DFT code, with the same PAW files. A threshold shift is the vacuum step of a blank, which is the same stack with a layer of HfO₂, less this stack's.", "check_against_measurements": "This method missed its check: for six elements, differences between mean shifts were 0.32 V off, where 0.25 was allowed and predicting no change gives 0.44. That supports a large change's direction, and not its size. The other quantities are unchecked. No measured shift was compared for Ca. Measured with Sr alone, in other stacks: the most negative of five caps of unknown dose (Kirsch et al., Applied Physics Letters, 2008), whose shifts were 0.25 to 0.6 V in size (Sivasubramani et al., VLSI Symposium 2007).", "limits": "There is no silicon channel, gate metal or fixed charge, and the layer was put at the interface by hand. The potentials have no explicit long-range electrostatics. PET-MAD's energies favour large dipoles more than r²SCAN's do, so it probably exaggerates differences between layers. The slab's free faces can set its gap. The melt's height is fixed by an assumed volume for each oxide, which the added thickness mostly repeats.", "note": "This is one small glass. Its step scatters from glass to glass by 0.6 to 1.2 V, depending on the layer, so only the mean of many is a prediction. A state's shares are as the DFT code divides it among the atoms, and another division would give other shares.", "zero_of_the_shifts": "The blank only adds HfO₂ to HfO₂, which should shift nothing, yet its vacuum step lies 0.26 ± 0.05 V from that of the stack with no layer, for an unknown cause. So the zero of these shifts is unsure by about that much, and those from the blank were mostly more negative than the measured ones.", "threshold_shift_of_all_cells_V": {"mean": -0.994, "standard_error": 0.088, "cells": 128, "mean_from_the_stack_with_no_layer": -0.729}, "r2SCAN": {"vacuum_step_hafnia_less_silica_eV": 0.377, "slab_gap_eV": 3.746, "highest_filled_state_shares": {"O": 0.95, "Si": 0.0, "Hf": 0.04, "Sr": 0.0, "Ca": 0.0}, "lowest_empty_state_shares": {"O": 0.69, "Si": 0.23, "Hf": 0.01, "Sr": 0.02, "Ca": 0.06}, "threshold_shift_V": -1.716, "largest_force_left_eV_per_angstrom": 0.066, "dopants": {"Ca": {"effective_coordination_number": 4.75, "oxygen_bond_angstrom": 2.289, "share_of_its_oxygens_on_Si": 0.55, "share_of_its_oxygens_on_Hf": 0.5}, "Sr": {"effective_coordination_number": 5.02, "oxygen_bond_angstrom": 2.539, "share_of_its_oxygens_on_Si": 0.4, "share_of_its_oxygens_on_Hf": 0.6}}, "Si_O_Si_bridges": 44, "oxygens_on_one_Si": 8, "O_O_bonds": 0}, "structure_from_the_learned_potentials": {"cell_angstrom": [10.5, 10.5, 29.0], "elements": "O Si O O O O Si O O O Si O O O Si O O Si O Si O Si O O O Si O Si Si O Si Si O O O O Si O O O O O Si O O O O O Si Si Si Si O O O O O O O O Si O O Si Si Si O O Si O Si O Hf O O O Hf Hf Hf O O O Hf Hf O O O Hf Hf O O Hf O O O O Hf O O Hf Hf Hf O O O O O O Hf O Hf O O O O O Hf O Hf Hf O Hf O Hf O O O O O O Hf O Hf O O O O O Hf Hf O O O O O O O Sr Ca Ca Ca O O O Ca Ca O O Sr Ca", "tags": "1010111101100101101110101000101111011100001000010010101001000001011011002222222111221221121211111221122211222111212121212121212122112212121112111111111111111111", "positions_angstrom": [[4.259, 3.864, 14.748], [9.276, 6.598, 8.963], [1.236, 10.21, 10.46], [2.996, 5.014, 5.246], [6.928, 2.007, 11.512], [6.502, 9.344, 11.947], [9.358, 6.896, 12.127], [1.39, 0.299, 13.281], [1.563, 6.036, 6.977], [8.91, 6.48, 10.574], [1.413, 0.709, 11.776], [9.256, 2.443, 7.531], [2.486, 1.594, 8.971], [7.94, 0.425, 13.408], [8.118, 1.306, 7.42], [8.594, 0.15, 10.883], [2.751, 5.885, 10.979], [5.619, 5.34, 8.517], [3.092, 0.878, 11.336], [2.669, 0.283, 9.87], [8.814, 5.954, 13.308], [3.418, 9.474, 7.5], [4.577, 5.184, 12.686], [8.483, 7.932, 8.445], [5.609, 1.782, 13.763], [4.455, 5.193, 5.949], [5.246, 6.572, 5.587], [1.819, 4.564, 6.314], [7.14, 1.892, 13.145], [4.248, 5.209, 7.607], [3.495, 5.06, 13.966], [0.128, 3.206, 10.346], [2.005, 4.78, 13.252], [9.073, 2.751, 10.244], [0.328, 7.123, 8.91], [6.447, 7.297, 13.694], [8.041, 9.796, 12.162], [0.386, 4.566, 11.176], [0.644, 3.569, 8.818], [4.739, 2.2, 7.663], [10.146, 8.079, 6.536], [4.772, 8.794, 6.924], [5.584, 8.198, 12.694], [6.522, 4.073, 7.998], [7.016, 1.912, 6.386], [3.622, 9.763, 9.103], [6.17, 6.789, 8.045], [8.981, 8.501, 12.427], [5.922, 2.996, 6.907], [5.887, 7.631, 6.672], [7.962, 1.558, 10.325], [8.675, 8.676, 7.019], [1.558, 7.559, 17.882], [8.685, 10.321, 7.068], [0.773, 2.126, 11.359], [0.257, 4.085, 6.211], [2.465, 3.141, 6.835], [4.427, 8.84, 13.6], [2.119, 8.528, 7.353], [7.323, 1.287, 8.834], [10.026, 3.853, 7.664], [3.101, 0.407, 6.767], [5.366, 3.873, 5.647], [4.358, 5.945, 11.244], [0.922, 7.451, 7.416], [4.739, 2.335, 15.14], [3.329, 6.346, 14.867], [9.201, 5.213, 8.064], [1.44, 5.555, 11.879], [5.229, 5.229, 10.08], [3.167, 1.871, 7.515], [7.318, 8.254, 6.182], [9.763, 2.366, 22.224], [8.408, 9.37, 23.685], [3.157, 5.866, 23.694], [8.408, 5.866, 23.686], [9.776, 5.865, 22.217], [7.106, 4.114, 23.324], [9.776, 9.367, 22.216], [6.999, 9.217, 19.606], [6.7, 4.005, 18.15], [6.724, 0.758, 18.186], [1.861, 7.616, 23.324], [7.113, 7.617, 23.316], [1.413, 0.615, 17.933], [8.349, 0.63, 21.734], [5.958, 2.368, 23.752], [0.206, 2.416, 18.198], [8.261, 7.637, 19.711], [3.1, 4.108, 21.743], [3.457, 1.395, 15.178], [1.853, 0.618, 23.332], [10.427, 5.972, 16.166], [0.173, 9.243, 16.148], [1.416, 4.122, 17.98], [4.267, 5.877, 19.996], [5.507, 5.664, 18.101], [0.706, 2.366, 23.754], [5.628, 4.114, 21.94], [5.496, 2.393, 18.479], [2.801, 4.129, 19.573], [4.524, 5.866, 22.222], [0.38, 4.114, 21.941], [5.968, 5.871, 23.744], [9.326, 0.535, 18.036], [9.5, 5.862, 20.07], [3.112, 7.618, 21.74], [5.627, 0.62, 21.94], [4.511, 2.368, 22.231], [1.712, 2.358, 19.741], [2.786, 0.606, 19.583], [6.522, 9.205, 16.528], [5.969, 9.365, 23.746], [1.753, 9.315, 19.695], [5.638, 7.618, 21.928], [5.812, 2.28, 16.303], [7.106, 0.619, 23.323], [6.965, 2.384, 19.988], [4.523, 9.368, 22.224], [0.26, 9.361, 18.206], [3.149, 2.369, 23.712], [2.95, 7.586, 19.525], [8.35, 4.107, 21.735], [8.097, 4.118, 19.613], [0.716, 5.87, 23.748], [4.201, 0.614, 18.126], [3.157, 9.369, 23.696], [4.219, 2.382, 20.091], [0.38, 0.621, 21.941], [3.098, 0.63, 21.745], [5.511, 9.536, 18.288], [4.174, 4.083, 18.054], [1.855, 4.113, 23.33], [8.4, 2.368, 23.703], [1.729, 5.896, 19.761], [0.39, 7.617, 21.931], [6.312, 6.063, 16.287], [8.363, 7.618, 21.73], [8.139, 0.645, 19.662], [0.238, 5.798, 18.23], [4.263, 9.329, 20.061], [0.716, 9.364, 23.747], [4.476, 7.661, 17.945], [9.534, 9.4, 20.082], [0.537, 6.85, 12.251], [7.892, 3.084, 13.879], [4.899, 7.437, 11.41], [10.136, 4.087, 14.693], [3.869, 0.334, 13.296], [7.801, 0.792, 16.266], [1.443, 7.442, 15.627], [9.487, 2.338, 20.005], [9.402, 4.129, 18.118], [9.375, 7.653, 18.075], [5.038, 7.768, 15.551], [6.713, 5.126, 14.112], [6.992, 6.113, 19.414], [10.402, 2.267, 16.179], [8.439, 7.564, 15.806], [1.298, 0.677, 15.594]]}, "structure_after_r2SCAN": {"cell_angstrom": [10.5, 10.5, 29.0], "elements": "O Si O O O O Si O O O Si O O O Si O O Si O Si O Si O O O Si O Si Si O Si Si O O O O Si O O O O O Si O O O O O Si Si Si Si O O O O O O O O Si O O Si Si Si O O Si O Si O Hf O O O Hf Hf Hf O O O Hf Hf O O O Hf Hf O O Hf O O O O Hf O O Hf Hf Hf O O O O O O Hf O Hf O O O O O Hf O Hf Hf O Hf O Hf O O O O O O Hf O Hf O O O O O Hf Hf O O O O O O O Sr Ca Ca Ca O O O Ca Ca O O Sr Ca", "tags": "1010111101100101101110101000101111011100001000010010101001000001011011002222222111221221121211111221122211222111212121212121212122112212121112111111111111111111", "positions_angstrom": [[4.268, 3.894, 14.679], [9.276, 6.598, 8.963], [1.203, 10.205, 10.386], [2.996, 5.014, 5.246], [6.914, 2.023, 11.437], [6.523, 9.37, 11.766], [9.378, 6.931, 12.094], [1.364, 0.196, 13.205], [1.563, 6.036, 6.977], [8.9, 6.481, 10.558], [1.367, 0.673, 11.727], [9.256, 2.443, 7.531], [2.486, 1.594, 8.971], [7.892, 0.43, 13.338], [8.118, 1.306, 7.42], [8.655, 0.196, 10.855], [2.742, 5.895, 10.902], [5.619, 5.34, 8.517], [3.044, 0.875, 11.307], [2.649, 0.272, 9.85], [8.879, 5.992, 13.285], [3.418, 9.474, 7.5], [4.586, 5.214, 12.61], [8.483, 7.932, 8.445], [5.565, 1.837, 13.604], [4.455, 5.193, 5.949], [5.246, 6.572, 5.587], [1.819, 4.564, 6.314], [7.113, 1.912, 13.066], [4.248, 5.209, 7.607], [3.537, 5.102, 13.908], [0.122, 3.216, 10.349], [2.031, 4.849, 13.212], [9.061, 2.802, 10.211], [0.328, 7.123, 8.91], [6.491, 7.291, 13.447], [8.043, 9.816, 12.092], [0.396, 4.568, 11.176], [0.644, 3.569, 8.818], [4.739, 2.2, 7.663], [10.146, 8.079, 6.536], [4.772, 8.794, 6.924], [5.603, 8.215, 12.505], [6.522, 4.073, 7.998], [7.016, 1.912, 6.386], [3.622, 9.763, 9.103], [6.17, 6.789, 8.045], [8.994, 8.533, 12.382], [5.922, 2.996, 6.907], [5.887, 7.631, 6.672], [7.982, 1.584, 10.304], [8.675, 8.676, 7.019], [1.755, 7.615, 17.658], [8.685, 10.321, 7.068], [0.729, 2.102, 11.344], [0.257, 4.085, 6.211], [2.465, 3.141, 6.835], [4.462, 8.841, 13.439], [2.119, 8.528, 7.353], [7.323, 1.287, 8.834], [10.026, 3.853, 7.664], [3.101, 0.407, 6.767], [5.366, 3.873, 5.647], [4.346, 5.96, 11.181], [0.922, 7.451, 7.416], [4.764, 2.364, 15.025], [3.451, 6.408, 14.777], [9.201, 5.213, 8.064], [1.452, 5.586, 11.838], [5.226, 5.19, 10.059], [3.167, 1.871, 7.515], [7.318, 8.254, 6.182], [9.975, 2.386, 21.981], [8.62, 9.389, 23.442], [3.369, 5.885, 23.452], [8.62, 5.885, 23.443], [9.988, 5.884, 21.974], [7.318, 4.133, 23.081], [9.987, 9.387, 21.973], [7.205, 9.24, 19.36], [6.889, 4.037, 17.907], [6.922, 0.787, 17.947], [2.073, 7.635, 23.082], [7.325, 7.636, 23.073], [1.592, 0.632, 17.724], [8.561, 0.649, 21.491], [6.17, 2.388, 23.51], [0.385, 2.435, 18.019], [8.447, 7.65, 19.49], [3.311, 4.128, 21.5], [3.483, 1.425, 15.07], [2.065, 0.637, 23.089], [10.614, 6.035, 15.971], [0.25, 9.266, 15.957], [1.598, 4.128, 17.742], [4.472, 5.899, 19.747], [5.684, 5.682, 17.901], [0.917, 2.386, 23.511], [5.84, 4.133, 21.697], [5.694, 2.42, 18.255], [2.995, 4.144, 19.338], [4.735, 5.886, 21.979], [0.592, 4.133, 21.698], [6.18, 5.891, 23.501], [9.52, 0.534, 17.847], [9.705, 5.88, 19.827], [3.324, 7.638, 21.497], [5.839, 0.64, 21.697], [4.723, 2.387, 21.988], [1.902, 2.378, 19.519], [2.991, 0.629, 19.354], [6.722, 9.233, 16.294], [6.181, 9.384, 23.503], [1.953, 9.339, 19.491], [5.85, 7.637, 21.685], [5.917, 2.295, 16.101], [7.318, 0.638, 23.08], [7.165, 2.415, 19.749], [4.735, 9.387, 21.981], [0.438, 9.372, 18.035], [3.361, 2.388, 23.47], [3.158, 7.623, 19.293], [8.562, 4.127, 21.492], [8.292, 4.153, 19.371], [0.928, 5.889, 23.505], [4.394, 0.632, 17.888], [3.369, 9.389, 23.453], [4.41, 2.4, 19.85], [0.591, 0.64, 21.698], [3.31, 0.649, 21.502], [5.716, 9.574, 18.059], [4.36, 4.105, 17.819], [2.067, 4.133, 23.088], [8.612, 2.388, 23.46], [1.939, 5.925, 19.511], [0.602, 7.636, 21.688], [6.485, 6.104, 16.072], [8.575, 7.638, 21.488], [8.316, 0.664, 19.44], [0.438, 5.832, 18.018], [4.471, 9.359, 19.814], [0.927, 9.383, 23.504], [4.683, 7.694, 17.722], [9.737, 9.404, 19.848], [0.556, 6.898, 12.16], [7.902, 3.079, 13.785], [4.884, 7.462, 11.234], [10.126, 4.123, 14.691], [3.877, 0.331, 13.229], [8.068, 0.828, 16.062], [1.575, 7.524, 15.421], [9.684, 2.371, 19.762], [9.587, 4.164, 17.862], [9.571, 7.664, 17.863], [5.201, 7.805, 15.386], [6.769, 5.15, 14.009], [7.19, 6.127, 19.185], [10.421, 2.225, 16.001], [8.621, 7.634, 15.608], [1.339, 0.684, 15.445]]}, "run_times": ["melt and quench of 2 cells with the learned potential PET-MAD, 64 runs (160 atoms): 1,913 to 5,039 s each on 4 vCPUs (AMD EPYC, Intel Xeon).", "r²SCAN relaxation, 128 runs (160 atoms): 140 to 830 s each on 16 vCPUs (AMD EPYC, Intel Xeon).", "HSE06 single point, 4 runs (160 atoms): 437 to 638 s each on 16 vCPUs (AMD EPYC)."]}